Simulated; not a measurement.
{"formula": "TiO(SO4)", "space_group": "C2/c", "property": "refractive index and optical absorption", "method": {"name": "r²SCAN by independent particles, moved to HSE06's gap, without excitons, local fields, phonons or spin–orbit coupling", "program": "dft", "known_error": "In our tests on 54 crystals with direct gaps over 1.2 eV, it missed the refractive index measured below the gap by 3% on average, while Abbe numbers were about a quarter too high, and absorption near the edge was often only half the measured."}, "notes": ["The onsets share the error of HSE06's gap. In our tests on 35 oxides of early transition metals to which it gave over 4 eV, HSE06's gap was always wider than the measured one, mostly an edge of absorption, by 1.0 eV on average.", "Coordinates of k are in the reciprocal axes of the conventional cell.", "The remaining notes are on the crystal's structure and ground state.", "In a wide-gap oxide of Ti, V, Nb, Ta, Mo or W, the gap in r²SCAN is typically 0 to 15% below the measured edge of absorption, by our tests."], "structure": {"cell": {"a": 5.145, "b": 13.783, "c": 9.489, "beta": 89.94}, "sites": [["Ti", "4c", 0.25, 0.25, 0], ["Ti", "4e", 0, 0.0887, 0.25], ["S", "8f", 0.2499, 0.3919, 0.4331], ["O", "8f", 0.0092, 0.3481, 0.0851], ["O", "8f", 0.0515, 0.1851, 0.5912], ["O", "8f", 0.201, 0.1709, 0.1566], ["O", "8f", 0.2219, 0.0313, 0.6698], ["O", "8f", 0.2268, 0.0699, 0.4216]], "relaxed_in": "r²SCAN", "starting_structure": "a calculated one from the Materials Project"}, "values": {"refractive_index_at_long_wavelengths": 1.93, "electronic_permittivity": 3.72, "refractive_index_at_589_nm": 1.99, "refractive_index_at_589_nm_by_polarisation": {"at 31° from a": 1.87, "along b": 1.99, "at 31° from c": 2.1}, "birefringence_at_long_wavelengths": 0.193, "birefringence_at_589_nm": 0.225, "abbe_number": 21, "onset_of_direct_absorption_at_1_per_μm_eV": 4.35, "onset_above_band_gap_eV": 0.04, "onset_of_direct_absorption_at_10_per_μm_eV": 4.51, "direct_absorption_at_589_nm_per_μm": 0, "efficiency_of_an_ideal_solar_cell_0.5_μm_thick_by_direct_absorption_percent": 0.0}, "ground_state": {"method": "r²SCAN", "program": "dft", "energy_above_hull_meV_per_atom": 0, "magnetic_order": "none"}, "notes_on_the_results": {"notes": ["Every transition is moved up by 1.23 eV, which makes the least direct gap 4.32 eV, as in HSE06. That is also its band gap, to within 0.02 eV.", "The transition across r²SCAN's least direct gap, at the zone-boundary point k = (0, 1, 0), is forbidden or nearly so: its Kane energy 2|p|²/m is under 0.01 eV. The first transition at that point whose mean Kane energy is 1 eV or more lies 0.64 eV higher.", "The polarisations' onsets lie close together: their spread, from where one reaches 1 per μm to where all do, is 0.08 eV.", "Up to 11 eV, the mean ε₂, smoothed, has peaks of 6.5 at 5.2 eV, 3.1 at 7.0 eV and 2.2 at 9.0 eV."]}, "run_times": {"this_property": ["HSE06 single point with band energies (28 atoms, 24 k-points, bands at 3 k-points): 32 s on 16 vCPUs (AMD EPYC).", "r²SCAN single point with independent-particle optics, 2 runs (28 atoms, 48 k-points): 24 s (1 k-point for the optics, 62 empty bands) and 7.3 min (96 empty bands) on 4 vCPUs (AMD EPYC).", "Together these used 39 vCPU-minutes."]}}